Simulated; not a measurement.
{"formula": "Ba2ZnSb2", "space_group": "Ibam", "property": "effective masses", "method": {"name": "r²SCAN+rVV10 without spin–orbit coupling or phonons, as the bare bands' conductivity masses, averaged over each edge's carriers at 300 K", "program": "The DFT code and BoltzTraP2 26.3.1", "known_error": "In our tests against HSE06 with spin–orbit coupling, r²SCAN's mean masses were 8% off for the electrons of 12 semiconductors and 13% off for the holes of nine, which were mostly too light."}, "notes": ["A carrier's mass is the harmonic mean over directions.", "The distance to the next band is the least at one k-point, among the states within 0.1 eV of the edge.", "Spin–orbit coupling on its heavy atoms can change the masses markedly.", "Coordinates of k are in the reciprocal axes of the conventional cell.", "The remaining notes are on the crystal's structure and ground state.", "Without spin–orbit coupling, a narrow gap in r²SCAN+rVV10 of a compound of Sb, Te, Hg or Tl can be too wide as well as too narrow.", "With spin–orbit coupling a gap in r²SCAN+rVV10 is usually too narrow, so it needn't be nearer the real one than the gap without."], "structure": {"cell": {"a": 7.197, "b": 14.161, "c": 6.967}, "sites": [["Ba", "8j", 0.2038, 0.3632, 0], ["Zn", "4a", 0, 0, 0.25], ["Sb", "8j", 0.2054, 0.1104, 0]], "relaxed_in": "r²SCAN+rVV10", "starting_structure": "a measured one from the Crystallography Open Database"}, "values": {"electron_mass_mₑ": 0.84, "electron_masses_by_direction_mₑ": {"along b": 0.49, "along c": 1.1, "along a": 1.7}, "electron_density_of_states_mass_mₑ": 0.99, "effective_density_of_conduction_states_at_300_K_per_cm3": 2.5e+19, "conduction_bottom_at": "zone-boundary point k = (0, 1, 0)", "distance_to_the_next_conduction_band_eV": 0.19, "hole_mass_mₑ": 0.58, "hole_masses_by_direction_mₑ": {"along b": 0.48, "along a": 0.51, "along c": 0.9}, "hole_density_of_states_mass_mₑ": 1.3, "effective_density_of_valence_states_at_300_K_per_cm3": 3.6e+19, "valence_top_at": "Γ", "distance_to_the_next_valence_band_eV": 0.0}, "ground_state": {"method": "r²SCAN+rVV10", "program": "dft", "energy_above_hull_meV_per_atom": 0, "magnetic_order": "none"}, "run_times": {"this_property": ["r²SCAN+rVV10 single point with band energies, 6 runs (10 atoms, 72 k-points): from 8 s (bands at 32 k-points) to 44 s (bands at 255 k-points) on 16 vCPUs, summing to 2.4 min.", "BoltzTraP2, band interpolation and Boltzmann transport (10 atoms, 5 bands, 670 irreducible k-points): 11 s on 4 vCPUs (AMD EPYC).", "Together these used 39 vCPU-minutes."]}}